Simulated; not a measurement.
{"formula": "BaNiO2", "space_group": "Cmcm", "property": "point defect", "of": {"defect": "O vacancy"}, "method": {"name": "HSE06 supercell at one k-point, with the atoms held where r²SCAN left them after a search in PBEsol, and corrected for its size, with a higher spin's energy counted from its closed shell's by a second code", "program": "VASP 6.6.1, with our DFT code for the band gap and the permittivities, our DFT code for the energy of a higher spin against its closed shell, and pydefect 0.10.1 for the correction", "known_error": "Seven anion vacancies' levels were 0.5 eV from measured ones on average. None of those checks against measurement had a state whose energy was counted from its closed shell's by a second code, as one is here."}, "notes": ["Charges from +2 to −2 were calculated, in a supercell of 48 atoms whose images lie 9.5 Å apart. There, at one mean-value k-point, away from Γ, VASP relaxed ten defect structures with PBEsol, and then, with r²SCAN, the best at each charge that the defect held. A relaxation stops, often at its first step in the second functional, once it is predicted to gain under 4 meV more in the first or 8 meV in the second, and that gain is counted. One that runs out of steps may have up to 50 meV left. The size correction (after Kumagai and Oba) uses a static permittivity of 11 to 74 by axis."], "caution": "Some of these results are doubtful; see the notes after them.", "structure": {"cell": {"a": 5.707, "b": 9.254, "c": 4.75}, "sites": [["Ba", "4c", 0, 0.3449, 0.25], ["Ni", "4a", 0, 0, 0], ["O", "8g", 0.2192, 0.0795, 0.25]], "relaxed_in": "r²SCAN", "starting_structure": "a calculated one from the Materials Project"}, "values": {"host_band_gap_eV": 2.68, "stable_charges": [1, 0, -1], "transition_levels": [{"charges": "+1/0", "above_valence_band_eV": 0.98, "below_conduction_band_eV": 1.7}, {"charges": "0/-1", "above_valence_band_eV": 1.95, "below_conduction_band_eV": 0.73}]}, "ground_state": {"method": "r²SCAN", "program": "our DFT code", "energy_above_hull_meV_per_atom": 0, "magnetic_order": "none"}, "notes_on_the_results": {"notes": ["VASP then ran HSE06 on three of the defect's structures and on the perfect cell, with the atoms held. Those are the states that were stable in r²SCAN or might become so, and the hybrid hasn't tested any other charge. The valence-band top is the perfect cell's highest level, moved by r²SCAN's step from its k-point to the true top, and the gap of 2.7 eV is HSE06's by our DFT code.", "As the Fermi level rises through the gap, the defect's charge goes from +1 to 0, then −1. (+1/0) lies 0.98 eV above the valence-band top and 1.70 eV below the conduction-band bottom. (0/−1) lies 1.95 eV above the valence-band top and 0.73 eV below the conduction-band bottom.", "At a charge of +1, with one unpaired electron and 63% of the atoms' spin on one Ni, its 2 nearest Ni (at first 1.88 Å away) move by under 0.05 Å on average. At a charge of 0, with two unpaired electrons and 77% of the atoms' spin on two Ni, its 2 nearest Ni (at first 1.88 Å away) move about 0.05 Å inwards. At a charge of −1, with one unpaired electron and 84% of the atoms' spin on two Ni, its 2 nearest Ni (at first 1.88 Å away) move about 0.05 Å inwards.", "Where a closed shell's last filled and first empty orbitals lay close in energy and were at least partly localised, our DFT code relaxed it in r²SCAN both without spin and as a triplet. For the charge of 0, where they lay 0.80 eV apart, the triplet was then relaxed in VASP too, and there it lies 0.06 eV lower than the closed shell, and so takes its place. So the spin at 0 is unsure in r²SCAN. Our DFT code then ran HSE06 on both spins, each held at its own structure in r²SCAN. The higher spin's energy is VASP's for the closed shell plus our DFT code's difference, and its atoms' spins are our DFT code's, by Hirshfeld's partition. In HSE06 the triplet at 0 is 0.25 eV lower than the closed shell, and takes its place. No state with opposed spins and no net moment was sought.", "At a charge of +1, HSE06 leaves a force of 1.1 eV/Å, net of any in the perfect cell, on an atom, so that state might gain up to some tenths of an eV by relaxing.", "Each charge's spin was chosen in PBEsol, unless a triplet was run as above, and at a k-point that splits degenerate levels, so a higher one may be the true one. The host's Ni may turn high-spin beside a defect, which wasn't sought, so lower states may have been missed.", "In the study in r²SCAN, the last electron at a charge of −1 is bound hardly more deeply, if at all, than one that traps itself in the perfect crystal, which gains perhaps 0.61 eV with its self-interaction avoided. So it may belong or pass to the host, and that charge may not be stable. In such a compound of Ni, HSE06's gap may be too wide as well as too narrow, and the levels' depths err with it.", "At least one of VASP's SCFs in the hybrid diverged. Our script discards such an SCF and tries again, with gentler mixing or else by direct minimisation (ALGO = All), which the inputs here may not show. A retry can fail too, or end in an electronic state that isn't the lowest.", "The remaining notes are on the crystal's structure and ground state.", "At its size, the gap in r²SCAN is typically 20 to 40% too narrow, by our tests, and can be under half the real one."]}, "run_times": {"this_property": ["Our DFT code, r²SCAN single point (8 atoms, 72 k-points): 6 s on 4 vCPUs (AMD EPYC).", "Our DFT code, HSE06 single point with band energies (8 atoms, 126 k-points, bands at 5 k-points): 72 s on 16 vCPUs (AMD EPYC).", "Our DFT code, r²SCAN single point with band energies (8 atoms, 180 k-points, bands at 4 k-points): 7 s on 4 vCPUs (AMD EPYC).", "Our DFT code, r²SCAN DFPT Γ-point phonons, permittivity and Born charges with their ground state (8 atoms, 216 k-points, further k-points of its own for the field's response): 41 s on 16 vCPUs (AMD EPYC).", "Our DFT code, r²SCAN DFPT Γ-point phonons with their ground state (8 atoms, 756 k-points): 35 s on 16 vCPUs (AMD EPYC).", "pydefect, finite-size charge corrections, 11 runs: 2 to 3 s each on 4 vCPUs, summing to 29 s.", "Our DFT code, r²SCAN relaxation of a supercell's atoms, to compare its spins, 2 runs (47 atoms, 1 k-point): 56 s (2 steps) and 4.2 min (spin-polarised, 3 steps) on 4 vCPUs (Intel Xeon).", "Our DFT code, HSE06 single point of a supercell, to compare its spins, 2 runs (47 atoms, 1 k-point): 99 s and 9.7 min (spin-polarised) on 4 vCPUs (Intel Xeon).", "Its runs, timed or not, include those on the perfect crystal, and the semilocal search for the defect's structures."]}}